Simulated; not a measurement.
{"fragment": "NH2NH", "formula": "H3N2", "covered_by": "hfac*, 3 in the cell, or 1.6 a nm²", "abbreviations": {"hfac": "hexafluoroacetylacetonate, C5HO2F6"}, "face": "Ir(211)", "about": "Part of a network of reactions for the thermal atomic layer deposition of Ir on itself. The slab was cut from the crystal at rev-vdW-DF2's lattice (a = 3.859 Å), and is 8.5 Å thick, with its lowest 50% of atoms held. It has (111) terraces three atoms wide, between (100) steps. In rev-vdW-DF2's tests of this slab with Cl, CO and an adatom, a finer k-mesh than the energies' moved an energy of adsorption by up to 0.008 eV (0.4%), a wider cell (where the site was the same) by 0.009 eV (0.5%), and more held layers by 0.02 eV (1.2%), where the percentages are of those energies' mean size.", "method": "Plane-wave PAW DFT in our DFT code. rev-vdW-DF2 made the structures and vibrations, from starts that learned potentials proposed, and r²SCAN+rVV10, optB88-vdW and RPBE are single points on those structures. optB88-vdW is close kin to rev-vdW-DF2, so their agreement shows little. RPBE has no dispersion, so it binds large fragments too weakly, to the slab and to each other. A star marks what is adsorbed. Energies are electronic, with no zero-point energy unless they say so. PET-MAD ran with D3 dispersion. The slab is Ir120, with its lowest 60 atoms held, in a cell of 1.82 nm² by 27.5 Å, with a dipole correction. Its k-mesh is 2×2 shifted for structures and 2×2 shifted for energies, which are extrapolated from a Gaussian smearing of 0.2 eV. Each energy had a search for lower electronic states. rev-vdW-DF2's also tested for a magnet, and the other methods have spin only where it found one. In a bond or a structure the slab's atoms are marked (s) and the layer's (l), and z is from the slab's highest atom under the layer alone. Atoms count as bonded within 1.22 times the sum of their covalent radii plus 0.1 Å, and hollows of different stacking aren't told apart. Wavenumbers are with the slab held still, so by the reduced mass the stretch of a bond to one of its atoms is too low, by up to about half where that atom is much the lighter. The layer is held still too, so the stretch of a heavy atom's bond to one of its light atoms can be several times too low. The layer's copies are spectators, and whatever the equation names is added to them. Every structure has that same count, which stay whole on the slab but are arranged anew, and its energy is taken against the layer alone, as its own search arranged it, which needn't be the lowest way. What is added can squeeze the spectators into the rest of a small cell, which can cost more than on a wide face at this coverage. Only a metal atom that is added, bare or in a complex, may bond to spectators, and not if one of its ligands is their like. Any other bond to one counts as another species, and so as another step. Whether such a layer would form, or last at a process's temperature, isn't tested here.", "the_layer_alone_in_rev-vdW-DF2": {"copies_by_their_bonds": {"C to 1 Ir (×2); O to 1 Ir (×2)": 2, "C to 1 Ir (×2); O to 1 Ir": 1}}, "known_errors": ["Against 9 binding energies of H, O and small molecules on Ru, Rh and Ir, derived from measurements, the mean absolute error was 0.33 eV (29% of the mean size) in rev-vdW-DF2, 0.49 (43%) in r²SCAN+rVV10, 0.33 (29%) in optB88-vdW and 0.29 (25%) in RPBE. In rev-vdW-DF2, all of them were too strong. RPBE's error is mostly that of NH₃ and two alkanes, which it binds too weakly or not at all. In rev-vdW-DF2, 7 differences between them of over 0.2 eV (0.61 on average) were 25% off, and 100% had the right sign. So rev-vdW-DF2 missed our pass mark (0.2 eV and 25%, with differences under 50% off and 85% right in sign). Trends between faces are barely tested. No measured case had a halogen, a precursor or a large ligand, or was on Mo or a compound.", "That check is of clean faces. Among spectators only two values were checked, water's binding among O on Ru and CO's barrier to burning among O on Rh (with 0.44 of a layer, against the measured 0.5), and the mean absolute error was 0.18 eV (20% of the mean size) in rev-vdW-DF2, 0.33 (37%) in r²SCAN+rVV10, 0.18 (21%) in optB88-vdW and 0.27 (30%) in RPBE. These are too few for a pass.", "A lower arrangement may exist. A fragment that is no step's reactant has seldom had such a start.", "Of 161 random states and tops on covered faces, a search twice as long from another seed found one lower by over 0.1 eV for 29 (18%), by 1.12 eV at most, and only a higher one for 25. It found one for 1 of the 2 that had none.", "In 14 random cases with no spin in the narrower cells, VASP's r²SCAN+rVV10 gave the saddles' heights over their two ends within 0.008 eV of this program's on average (1.0% of their mean size), and 0.04 eV at worst."], "search": "The learned potential PET-MAD relaxed 66 starts, and then 48 changes to the lowest. Some were set aside, as a spectator broke up (1 start). Another learned potential relaxed the lowest again. DFT relaxed 4 of the proposed structures.", "reaction": "2 NH3(g) → NH2NH* + 1.5 H2(g)", "its_energy_eV": {"covered": {"rev-vdW-DF2": -0.11, "r²SCAN+rVV10": -0.09, "optB88-vdW": -0.08, "RPBE": 0.64, "range": "0.75 eV, 326% of their mean size (0.03 eV without RPBE)", "signs": "differ, but only by RPBE's"}, "clean": {"rev-vdW-DF2": 0.06, "r²SCAN+rVV10": -0.01, "optB88-vdW": 0.1, "RPBE": 1.05}}, "rise_from_the_clean_face_eV": {"rev-vdW-DF2": -0.17, "r²SCAN+rVV10": -0.08, "optB88-vdW": -0.19, "RPBE": -0.41, "range": "0.33 eV, 155% of their mean size (0.11 eV without RPBE)", "signs": "agree"}, "in_rev-vdW-DF2": {"bonded": "N to 1 Ir (×2)", "bonded_on_the_clean_face": "N to 2 Ir; N to 1 Ir", "bonds_to_the_slab_Å": {"N1–Ir(s)": [1.95], "N3–Ir(s)": [2.14]}, "own_bonds_Å": {"N1–H2": 1.03, "N1–N3": 1.44, "N3–H4": 1.03, "N3–H5": 1.03}, "bader_charge_e": -0.0, "bader_charges_e": {"N1": -0.61, "H2": 0.43, "N3": -0.66, "H4": 0.42, "H5": 0.42}, "work_function_eV": {"the_layer_alone": 5.92, "with_it": 5.58}, "wavenumbers_cm-1": "90 203 223 436 477 597 661 896 1109 1170 1375 1552 3265 3279 3355", "to_the_nearest_spectators_Å": ["H2–O(l) 2.21", "N3–O(l) 3.86", "N1–F(l) 4.96"], "structure_Å": "N1 0.00 0.00 1.67; H2 0.95 -0.22 2.00; N3 -0.26 1.41 1.79; H4 0.60 1.95 1.96; H5 -0.92 1.58 2.57; Ir(s) -0.63 -0.69 -0.04; Ir(s) -1.17 1.96 -0.07; O(l) 3.16 -0.37 2.12; O(l) -2.01 4.85 2.00; F(l) -3.92 -3.02 2.03"}, "notes": ["Some of the clean face's values are from a cell of another width."], "run_times": ["a search for a fragment's layers with the learned potential PET-MAD (218 atoms): 7,757 s on 16 vCPUs (AMD EPYC).", "anneals by molecular dynamics, and relaxations with a learned potential, and not DFT (162 atoms): 133 s on one shared H100.", "relaxations with a learned potential, and not DFT, 2 runs (162 to 167 atoms): 2 to 3 s each on one shared H100.", "rev-vdW-DF2 relaxation of a slab in our DFT code, 8 runs (162 to 167 atoms): 438 to 1,247 s each on 16 vCPUs (AMD EPYC, Intel Xeon).", "rev-vdW-DF2 single point on a slab in our DFT code, with a search for lower electronic states, 5 runs (162 to 167 atoms): 148 to 1,115 s each on 16 vCPUs (AMD EPYC, Intel Xeon).", "a search for a fragment's poses with the learned potential PET-MAD (125 atoms): 336 s on 16 vCPUs (Intel Xeon).", "a search for a fragment's poses among spectators with the learned potential PET-MAD (167 atoms): 1,081 s on 16 vCPUs (Intel Xeon).", "r²SCAN+rVV10 single point on a slab in our DFT code, with a search for lower electronic states, 2 runs (162 to 167 atoms): 319 to 348 s each on 16 vCPUs (AMD EPYC).", "optB88-vdW single point on a slab in our DFT code, with a search for lower electronic states, 2 runs (162 to 167 atoms): 113 to 142 s each on 16 vCPUs (AMD EPYC).", "RPBE single point on a slab in our DFT code, with a search for lower electronic states, 2 runs (162 to 167 atoms): 130 to 211 s each on 16 vCPUs (AMD EPYC, Intel Xeon).", "rev-vdW-DF2 force constants of an adsorbate by finite differences in our DFT code (167 atoms): 1,404 s on 16 vCPUs (AMD EPYC)."]}